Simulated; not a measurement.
{"formula": "YOF", "space_group": "P4/nmm", "property": "lattice thermal conductivity", "of": {"temperature_K": 300}, "method": {"name": "the phonons' Boltzmann equation with three-phonon, four-phonon and isotope scattering, and wave-like tunnelling between branches, on forces from r²SCAN", "program": "The DFT code, phono3py 4.13 and FourPhonon 1.3, with our own scripts for the force constants", "known_error": "In our test of r²SCAN near 300 K on 7 crystals with such strongly damped phonons, it was typically a factor of 1.4 from the measured value, and mostly too low."}, "notes": ["The crystal is taken as perfectly ordered, and any mixing of its elements on one kind of site, as in a solid solution, would usually lower the conductivity, and greatly if their masses differ widely.", "The conductivity is a mean over directions, for the perfect lattice as it is at 0 K, whether or not that survives to this temperature.", "The force constants were fitted to the forces in 108 randomly displaced supercells, with Born charges found by perturbation theory with r²SCAN.", "The strongest bonds set the cubic forces' share, which says little of a loosely held atom.", "The carriers' medians are weighted by the heat that each mode carries, and that of the free path needn't be the product of the other two. These medians follow whichever modes still carry the heat, so more scattering can raise them.", "Branches are counted from the lowest at each wavevector.", "The phonons' mesh has 2,025 wavevectors, and a listed mode's share of the heat is that of all its equivalent wavevectors together. The modes nearest Γ also stand for the longer waves that the mesh misses, so their shares, and those of the lowest frequencies, depend on the mesh.", "Tunnelling between branches is in the conductivity, and is left out of the shares of the heat and of the medians. Tunnelling isn't calculated again for any figure in grains, with one isotope or without four-phonon scattering.", "The grains' walls are taken to scatter every phonon.", "Wavevectors q are in the reciprocal axes of the conventional cell.", "The remaining notes are on the crystal's structure and ground state.", "A real form can lie above another if it is made at high pressure or temperature. DFT can also misrank two forms, as r²SCAN puts rutile above anatase, and hcp Co above bcc.", "The gap in r²SCAN is typically 20 to 30% too narrow, by our tests."], "caution": "Some of these results are doubtful; see the notes after them.", "values": {"conductivity_W_per_m_K": 5.8, "conductivity_by_axis_W_per_m_K": {"a": 6.8, "b": 6.8, "c": 3.8}, "isotopically_pure_conductivity_W_per_m_K": 5.8, "conductivity_in_100_nm_grains_W_per_m_K": 5.0, "lattice_thermal_diffusivity_mm2_per_s": 2.3, "isochoric_heat_capacity_MJ_per_m3_K": 2.57, "heat_carriers": {"median_free_path_nm": 4.2, "median_speed_km_per_s": 3.8, "median_lifetime_ps": 1.4, "percent_of_heat_capacity_that_carries_half_the_heat": 5.3}, "frequency_below_which_heat_is_carried_cm-1": {"50%": 116, "90%": 443}, "percent_of_heat_by_frequency_cm-1": {"0 to 50": 17, "50 to 100": 27, "100 to 150": 14, "150 to 200": 9, "200 to 250": 5, "250 to 300": 4, "300 to 350": 2, "350 to 400": 5, "400 to 450": 7, "450 to 500": 6, "over 500": 3}, "percent_of_heat_by_branch": {"1": 15, "2": 26, "3": 16, "4": 4, "5": 5, "6": 3, "7 to 18": 30}, "modes_that_carry_the_most_heat": [{"branch": 2, "at": "q = (1/15, 0, 0)", "equivalent_wavevectors": 4, "frequency_cm-1": 27, "speed_km_per_s": 4.6, "lifetime_ps": 55, "percent_of_heat": 3.8}, {"branch": 2, "at": "q = (1/15, 1/15, 1/9)", "equivalent_wavevectors": 8, "frequency_cm-1": 47, "speed_km_per_s": 4.5, "lifetime_ps": 20, "percent_of_heat": 2.2}, {"branch": 3, "at": "q = (0, 0, 1/9)", "equivalent_wavevectors": 2, "frequency_cm-1": 48, "speed_km_per_s": 7.0, "lifetime_ps": 19, "percent_of_heat": 1.8}, {"branch": 2, "at": "q = (1/15, 0, 1/9)", "equivalent_wavevectors": 8, "frequency_cm-1": 36, "speed_km_per_s": 4.2, "lifetime_ps": 15, "percent_of_heat": 1.7}, {"branch": 1, "at": "q = (1/15, 0, 1/9)", "equivalent_wavevectors": 8, "frequency_cm-1": 32, "speed_km_per_s": 4.1, "lifetime_ps": 16, "percent_of_heat": 1.7}, {"branch": 3, "at": "q = (1/15, 0, 1/9)", "equivalent_wavevectors": 8, "frequency_cm-1": 54, "speed_km_per_s": 6.1, "lifetime_ps": 6.7, "percent_of_heat": 1.6}, {"branch": 3, "at": "q = (1/15, 1/15, 0)", "equivalent_wavevectors": 4, "frequency_cm-1": 60, "speed_km_per_s": 7.2, "lifetime_ps": 10, "percent_of_heat": 1.5}, {"branch": 3, "at": "q = (1/15, 0, 0)", "equivalent_wavevectors": 4, "frequency_cm-1": 37, "speed_km_per_s": 6.2, "lifetime_ps": 11, "percent_of_heat": 1.4}], "heat_capacity_weighted_anharmonic_linewidth_percent_of_frequency": 4.9, "cubic_forces_at_classical_thermal_displacements_percent_of_harmonic": 14, "four_phonon_percent_of_heat_carrying_phonons_scattering": 9, "tunnelling_percent_of_conductivity": 9}, "structure": {"origin_choice": 2, "cell": {"a": 3.833, "c": 5.45}, "sites": [["Y", "2c", 0.25, 0.25, 0.2113], ["O", "2a", 0.75, 0.25, 0], ["F", "2b", 0.75, 0.25, 0.5]], "relaxed_in": "r²SCAN", "starting_structure": "a calculated one from the Materials Project"}, "ground_state": {"method": "r²SCAN", "program": "dft", "energy_above_hull_meV_per_atom": 17, "magnetic_order": "none"}, "notes_on_the_results": {"notes": ["The conductivity would be 9% higher without four-phonon scattering, and 1% lower in the relaxation-time approximation.", "Our own correction for the longest sound waves, which phono3py's mesh samples poorly, gives 7% of the conductivity.", "At 300 K its phonons are strongly damped. Heat then also shifts their frequencies, which is left out, and can change the value by a third or more.", "A separate calculation of its harmonic spectrum, by frozen waves, found no imaginary mode at its own wavevectors.", "The remaining notes are on the crystal's structure and ground state.", "The crystal lies 17 meV per atom above another structure of this formula, a measured one (COD 2106385) in space group R-3m."]}, "run_times": {"this_property": ["Drawing of randomly displaced supercells: 1 s on 4 vCPUs (Intel Xeon).", "r²SCAN single point, 112 runs: from 5 s (18 atoms, 16 k-points) to 17 s (30 atoms, 16 k-points) on 4 vCPUs (AMD EPYC), summing to 17 min.", "r²SCAN DFPT permittivity and Born charges with their ground state (6 atoms, 108 k-points, 108-point k-mesh for the density and further k-points of its own for the field's response): 9 s on 4 vCPUs (AMD EPYC).", "phono3py and FourPhonon, phonon Boltzmann transport with three-phonon scattering and randomly sampled four-phonon processes, after a fit of force constants to given forces (6 atoms, 2,025 three-phonon q-points): 3.8 min on 16 vCPUs (AMD EPYC).", "Together these used 2.2 vCPU-hours."]}}